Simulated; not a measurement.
{"formula": "Gd4B4O11F2", "space_group": "C2/c", "property": "band gap and magnetic moments under pressure", "method": {"name": "r²SCAN, from cells of slightly less and more volume with the shape and atoms relaxed, at 0 K", "program": "dft", "known_error": "In our tests of r²SCAN on nine mostly stiff crystals without moments, the gap's dE/d ln V was on average 1.0 eV from the measured one and its dE/dP 7 meV per GPa, though a soft crystal's error per GPa can be many times that, and those tests say nothing of a magnet's slopes."}, "notes": ["The remaining notes are on the crystal's structure and ground state.", "The gap in r²SCAN is typically 20 to 30% too narrow, by our tests.", "r²SCAN can choose the wrong magnetic order, or give one to a crystal that really has none."], "caution": "The crystal's structure or ground state is in some doubt; see the notes after the results.", "values": {"gap_slope_with_pressure_meV_per_GPa": 34.2, "gap_slope_with_log_volume_eV": -5.25, "least_direct_gap_slope_with_log_volume_eV": -5.26, "log_moment_slope_with_log_volume": 0.01, "hydrostatic_bulk_modulus_GPa": 153}, "structure": {"cell": {"a": 13.598, "b": 4.638, "c": 13.734, "beta": 91.19}, "sites": [["Gd", "8f", 0.0591, 0.0208, 0.3705], ["Gd", "8f", 0.2202, 0.0181, 0.13], ["B", "8f", 0.0931, 0.4767, 0.214], ["B", "8f", 0.0955, 0.454, 0.5247], ["O", "4e", 0, 0.3467, 0.25], ["O", "8f", 0.0796, 0.1648, 0.535], ["O", "8f", 0.0877, 0.3686, 0.1057], ["O", "8f", 0.0989, 0.2206, 0.7246], ["O", "8f", 0.1144, 0.4402, 0.9343], ["O", "8f", 0.1742, 0.3153, 0.257], ["F", "8f", 0.2305, 0.0247, 0.4232]], "relaxed_in": "r²SCAN", "starting_structure": "a calculated one from the Materials Project"}, "ground_state": {"method": "r²SCAN", "program": "dft", "energy_above_hull_meV_per_atom": 16, "band_gap_eV": 4.64, "magnetic_order": "antiferromagnetic", "kind_of_order_is_decided_in_this_method": false}, "notes_on_the_results": {"notes": ["With 2% less and more volume (steps of 0.02 in ln V), and the shape and atoms relaxed, in the same magnetic order, the pressure changes by +3.24 and −2.90 GPa, which is a bulk modulus of 153 GPa. Each 1% of volume changes a by 0.35%, b by 0.30% and c by 0.34%, and the angles too.", "The r²SCAN gap changes by +105 meV when squeezed and by −105 meV when stretched, so dE/d ln V is −5.25 eV and dE/dP is 34.2 meV per GPa.", "The gap stays direct, so the least direct gap has nearly the same slope.", "The integral of the spin density's size, which is 1.34 μB per atom, changes by −0.02% when squeezed and by +0.02% when stretched, so d ln m/d ln V is 0.01.", "The remaining notes are on the crystal's structure and ground state.", "The magnetic order is undecided, since the lowest states are too close to rank with confidence.", "The gap depends on the order: in r²SCAN and on the same k-points, another state, with a net moment of 7.0 μB per formula unit, has a gap that is 0.06 eV narrower."]}, "run_times": {"this_property": ["r²SCAN relaxation in a fixed cell, 7 runs (42 atoms, 96 k-points, spin-polarised): from 89 s (1 step) to 5.0 min (6 steps) on 16 vCPUs (AMD EPYC), summing to 21 min.", "r²SCAN single point with band energies, 3 runs (42 atoms, 96 k-points, spin-polarised): from 86 s (bands at 41 k-points) to 98 s (bands at 27 k-points) on 16 vCPUs (AMD EPYC), summing to 4.7 min.", "Together these used 6.8 vCPU-hours."]}}